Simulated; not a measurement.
{"formula": "Hf2TaSn", "space_group": "P4/mmm", "property": "relaxed structure and formation energy", "method": {"name": "r²SCAN", "program": "dft", "known_error": "On alloys and other crystals with few anions or none in our tests, it missed measured formation enthalpies by 0.05 eV per atom and volumes by 1.5% on average. Its competing phases and elements may have used any of our builds. Put on one zero, their energies agreed within 0.13 meV per atom in nine of ten, but about one magnetic run in fifty ended in another state."}, "notes": ["A learned potential took the relaxation's first steps, and DFT finished it. No distortion of lower symmetry was looked for, except any that an order of spins or orbitals brings, so the crystal may be unstable against one.", "The values with spin–orbit coupling rest on a further run, with no atom moved. All the others leave it out.", "The hull is built from a list of measured and predicted phases of these elements, in the same method. Most of those were relaxed by a learned potential and then loosely by DFT, which in a few left the potential's cell as it was.", "In our tests the cohesive energies of 22 transition metals missed by 0.4 eV per atom on average, and a compound carries its elements' errors in proportion.", "The states at the Fermi level are averaged over about 0.1 eV.", "The formation energy is relative to hcp Hf, bcc Ta and grey Sn.", "Our list of phases has no other structure of this formula, so none was compared.", "r²SCAN puts grey tin, the reference for Sn, about 0.1 eV per atom too far below white tin, the metal (against the real difference in Mehl et al., arXiv:2010.07168). So a metal's formation energy can be about 0.1 eV too high for each Sn atom, as our fit to measured intermetallics also finds, with a wide scatter. That changes its energy above the hull only where elemental Sn is a competing phase."], "values": {"formation_energy_eV_per_atom": -0.233, "energy_above_hull_meV_per_atom": 58, "cohesive_energy_eV_per_atom": 6.22, "band_gap_eV": 0.0, "states_at_fermi_level_per_eV_per_atom": 0.55, "unenhanced_sommerfeld_coefficient_mJ_per_K2_per_mol_of_atoms": 1.3, "density_g_per_cm3": 13.21, "volume_Å3_per_atom": 20.63, "magnetic_order": "none", "formation_energy_with_spin_orbit_eV_per_atom": -0.235, "band_gap_with_spin_orbit_eV": 0.0, "states_at_fermi_level_with_spin_orbit_per_eV_per_atom": 0.55, "dimensions_of_bonding": 3, "is_polar": false, "nearest_neighbours_Å": {"Hf–Ta": 2.97, "Hf–Sn": 3.03}, "neighbours": {"Hf": "4 Ta at 2.97 Å, 4 Sn at 3.03 Å and 6 Hf (1 at 3.07, 1 at 3.32 and 4 at 3.59 Å)", "Ta": "8 Hf at 2.97 Å, 2 Sn at 3.20 Å and 4 Ta at 3.59 Å", "Sn": "8 Hf at 3.03 Å, 2 Ta at 3.20 Å and 4 Sn at 3.59 Å"}, "lowest_mixture_of_other_formulas": [{"formula": "Hf5Sn3", "space_group": "P6_3/mcm", "share_of_atoms": 0.667, "formation_energy_eV_per_atom": -0.433, "structure_is_from": "the Materials Project"}, {"formula": "Ta", "space_group": "P-42_1m", "share_of_atoms": 0.25, "formation_energy_eV_per_atom": -0.01, "lies_below_the_elements_reference": true, "structure_is_from": "the Materials Project"}, {"formula": "Hf", "share_of_atoms": 0.083}], "energy_above_that_mixture_meV_per_atom": 58}, "structure": {"cell": {"a": 3.591, "c": 6.397}, "sites": [["Hf", "2g", 0, 0, 0.2403], ["Ta", "1c", 0.5, 0.5, 0], ["Sn", "1d", 0.5, 0.5, 0.5]], "relaxed_in": "r²SCAN", "before_relaxation": {"source": "a calculated one from the Alexandria database", "space_group": "P4/mmm", "cell": {"a": 3.601, "c": 6.431}, "sites": [["Hf", "2g", 0, 0, 0.2398], ["Ta", "1c", 0.5, 0.5, 0], ["Sn", "1d", 0.5, 0.5, 0.5]]}}, "notes_on_the_results": {"notes": ["No lower state came from starting with parallel or opposed spins."]}, "run_times": {"relaxation_and_ground_state": ["The learned potential PET-MAD, first guess at the structure, which DFT may not use (4 atoms): 11 s on 4 vCPUs (AMD EPYC).", "r²SCAN single point, 12 runs: from 6 s (4 atoms, 100 k-points, spin-polarised) to 29 s (8 atoms, 250 k-points, spin-polarised, light settings) on 4 vCPUs (AMD EPYC), summing to 2.2 min.", "r²SCAN relaxation (4 atoms, 432 k-points, 5 steps): 13 s on 4 vCPUs (AMD EPYC).", "r²SCAN relaxation (4 atoms, 2,700 k-points, 4 steps): 14 s on 16 vCPUs (AMD EPYC).", "r²SCAN single point with band energies (4 atoms, 512 k-points, bands at 242 k-points): 13 s on 4 vCPUs (AMD EPYC).", "r²SCAN single point with density of states (4 atoms, 1,728 k-points): 15 s on 4 vCPUs (AMD EPYC).", "r²SCAN+SOC single point with density of states (4 atoms, 1,728 k-points): 19 s on 16 vCPUs (AMD EPYC).", "Together these used 21 vCPU-minutes."]}}